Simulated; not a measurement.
{"material": "amorphous In₈₅Si₁₅ oxide", "family": "amorphous oxide semiconductors", "design": {"base": "In", "second": "Si", "second_percent": 15, "third": null, "third_percent": 0, "fourth": null, "fourth_percent": 0}, "nominal_atomic_percent": {"In": 33.01, "O": 61.17, "Si": 5.83}, "method": "One cell of this glass, which learned potentials quenched from the melt and DFT then relaxed. One cell's values scatter about the glass's. Springs kept the hot anions from pairing. So fast a quench leaves more disorder than a real glass has, and the composition may really crystallise or unmix. VASP then calculated the cells in r²SCAN+rVV10 at one k-point, without spin. A cell counts as relaxed if no force is over 0.15 eV/Å. A learned potential proposes how the ions follow a strain or a field, and directions in which it slides are pinned. That can leave one cell's modulus a fifth too high. The moduli are Voigt's averages, an upper bound. Neighbours are counted within 1.32 times the cation's usual distance to its three nearest anions, and their means are over the cations. The mean bond length averages each kind of bond's median. The formation energy is from the elements' crystals and molecules, whose runs had their own cutoff and k-meshes, with no correction. The electrons' responses are plain r²SCAN's. ε∞ is from our DFT code, by perturbation theory on a 3×3×3 mesh, with the cells as VASP had relaxed them. The ions' part of κ is VASP's, with Born charges from a finite field at one k-point. The spectrum is VASP's, of independent electrons on a 3×3×3 mesh, with the empty bands raised by HSE06's shift. Tauc's line is fitted where α is 30,000 to 200,000 per cm, and no gap is given where it ends well below the cells' lowest transitions. The index is at 633 nm, from our DFT code's ε∞, with that spectrum's dispersion.", "check_against_measurements": {"summary": "Against measurements on dense films and bulk glasses of oxides and oxynitrides, this method's mean error, and its root-mean-square error in a change, were: density 1% low and 5% (45 cases); Young's modulus 18% low and 21% (29 cases); index 1% high and 3% (34 cases); dielectric constant κ 3% low and 37% (76 cases); Tauc gap 13% low and 23% (31 cases, and 1 with no value). Over amorphous materials of all sorts, they were 1% high and 2% for 50 bond lengths, and 1% high and 13% for 53 coordination numbers. No formation energy or thermal conductivity was compared. Those cases had ε∞ from VASP's finite field at one k-point, so the index and κ with our DFT code's ε∞ haven't been compared with measurements.", "properties": {"density": {"bar": "met", "least_change_taken_as_resolved": "12%"}, "Young's modulus": {"bar": "missed, with an error in a change of 21% (23% among films), against a bar of 11% and 64% for predicting no change", "least_change_taken_as_resolved": "26%"}, "refractive index": {"bar": "missed, with an error in a change of 4.1% among films, against a bar of 3.5% and 19% for predicting no change", "least_change_taken_as_resolved": "7%"}, "dielectric constant κ": {"bar": "missed, with an error in a change of 37% (45% among films), against a bar of 15% and 90% for predicting no change", "least_change_taken_as_resolved": "57%"}, "mean bond length": {"bar": "missed, with an error in a change of 2.7% among films, against a bar of 2% and 22% for predicting no change", "least_change_taken_as_resolved": "4%"}, "mean coordination number": {"bar": "missed, with an error in a change of 13% (15% among films), against a bar of 10% and 69% for predicting no change", "least_change_taken_as_resolved": "17%"}}}, "atoms_in_the_cell": {"In": 34, "O": 63, "Si": 6}, "density_g_per_cm3": 6.027, "youngs_modulus_gpa": 76.789, "mean_coordination": 5.25, "mean_bond_length_angstrom": 2.084, "formation_energy_ev_per_atom": -1.97, "static_dielectric_constant": 14.521, "refractive_index": 2.038, "bulk_modulus_gpa": 83.122, "shear_modulus_gpa": 28.524, "electronic_dielectric_constant": 3.954, "hse06_gap_between_levels_at_gamma_ev": 2.351, "failures": [], "structure_from_the_learned_potential": {"cubic_cell_side_angstrom": 11.219, "positions_angstrom": {"In": [[4.401, 2.352, 3.139], [9.363, 0.134, 9.366], [3.03, 7.475, 10.222], [6.356, 9.81, 9.395], [6.468, 4.268, 1.223], [8.166, 9.572, 6.614], [7.762, 4.45, 9.087], [2.74, 10.63, 8.706], [4.903, 10.035, 6.372], [5.836, 1.591, 8.203], [3.297, 2.182, 6.012], [3.894, 10.576, 0.657], [2.868, 4.827, 1.118], [10.362, 8.512, 4.265], [11.209, 5.419, 9.209], [0.911, 9.567, 1.024], [8.99, 9.493, 1.349], [3.067, 4.181, 8.798], [0.594, 4.973, 6.219], [6.143, 4.358, 6.192], [1.588, 8.062, 6.95], [0.252, 11.108, 6.568], [9.59, 0.378, 3.776], [10.686, 8.395, 9.329], [5.771, 7.611, 0.704], [8.81, 6.135, 6.679], [9.242, 2.642, 6.653], [0.66, 2.772, 3.85], [2.028, 10.739, 4.028], [7.349, 6.944, 3.895], [8.827, 6.505, 0.778], [6.741, 0.738, 1.391], [3.468, 5.373, 4.848], [5.178, 7.12, 7.87]], "O": [[1.25, 7.242, 9.12], [4.639, 4.053, 2.018], [10.495, 3.623, 5.312], [4.707, 3.599, 4.833], [4.097, 10.074, 4.426], [0.296, 0.865, 4.606], [3.519, 8.764, 7.478], [2.016, 3.737, 5.214], [7.729, 5.211, 5.094], [8.972, 0.829, 0.078], [3.932, 6.539, 0.612], [10.115, 5.189, 1.697], [4.584, 1.484, 1.17], [9.787, 6.627, 10.082], [0.785, 9.778, 8.184], [7.449, 5.129, 10.905], [8.126, 1.507, 5.131], [0.98, 4.967, 11.107], [8.061, 10.865, 2.523], [7.428, 0.226, 8.568], [3.886, 5.986, 9.019], [8.609, 7.83, 5.439], [3.327, 0.837, 10.278], [10.725, 9.943, 2.666], [5.433, 7.742, 4.12], [6.372, 8.82, 7.436], [5.927, 10.658, 0.043], [1.233, 7.571, 1.476], [10.776, 6.682, 7.133], [1.035, 9.435, 5.366], [4.925, 5.991, 6.147], [2.526, 9.494, 10.626], [5.668, 2.394, 10.18], [1.098, 3.588, 1.978], [5.459, 1.204, 6.005], [10.224, 1.148, 7.754], [2.168, 6.291, 6.168], [1.152, 4.122, 8.128], [6.783, 10.427, 5.252], [4.797, 10.969, 8.288], [6.084, 1.181, 3.442], [9.11, 9.433, 8.49], [2.269, 10.773, 1.962], [3.314, 3.417, 10.777], [10.102, 1.894, 2.411], [7.718, 8.311, 0.162], [10.262, 3.147, 0.134], [2.499, 5.704, 3.013], [2.789, 1.508, 4.027], [7.247, 3.071, 7.518], [9.533, 4.399, 7.998], [2.8, 8.175, 3.522], [4.318, 3.062, 7.628], [2.313, 0.553, 6.908], [7.763, 2.627, 1.368], [9.73, 10.278, 5.453], [0.432, 6.952, 3.998], [6.858, 6.191, 1.958], [10.475, 9.727, 10.972], [4.79, 9.084, 1.956], [5.17, 8.173, 9.943], [7.029, 5.922, 7.836], [8.944, 7.789, 2.679]], "Si": [[4.226, 2.062, 10.853], [9.326, 2.133, 1.01], [6.649, 0.804, 4.934], [11.19, 4.261, 0.974], [4.346, 8.724, 3.494], [1.659, 7.116, 2.97]]}}, "structure_relaxed_by_dft": {"cubic_cell_side_angstrom": 11.186, "positions_angstrom": {"In": [[4.376, 2.353, 3.121], [9.373, 0.112, 9.354], [3.028, 7.458, 10.174], [6.429, 9.733, 9.393], [6.437, 4.258, 1.222], [8.137, 9.541, 6.596], [7.728, 4.397, 9.083], [2.744, 10.598, 8.683], [4.88, 9.997, 6.375], [5.833, 1.562, 8.193], [3.29, 2.186, 5.988], [3.894, 10.562, 0.64], [2.849, 4.83, 1.105], [10.32, 8.477, 4.263], [11.168, 5.382, 9.169], [0.917, 9.541, 1.007], [8.97, 9.467, 1.347], [3.05, 4.166, 8.749], [0.604, 4.994, 6.152], [6.114, 4.305, 6.199], [1.574, 8.04, 6.937], [0.259, 11.084, 6.554], [9.564, 0.38, 3.771], [10.646, 8.356, 9.295], [5.75, 7.593, 0.716], [8.777, 6.102, 6.668], [9.227, 2.64, 6.635], [0.658, 2.777, 3.828], [2.003, 10.701, 3.997], [7.314, 6.9, 3.897], [8.797, 6.483, 0.777], [6.734, 0.734, 1.387], [3.501, 5.396, 4.811], [5.187, 7.083, 7.874]], "O": [[1.246, 7.205, 9.085], [4.61, 4.06, 2.011], [10.45, 3.642, 5.279], [4.706, 3.593, 4.803], [4.068, 10.016, 4.437], [0.285, 0.884, 4.614], [3.495, 8.737, 7.489], [2.026, 3.747, 5.167], [7.696, 5.165, 5.089], [8.935, 0.825, 0.088], [3.899, 6.558, 0.637], [10.083, 5.162, 1.698], [4.58, 1.498, 1.156], [9.762, 6.603, 10.068], [0.761, 9.774, 8.183], [7.431, 5.114, 10.883], [8.108, 1.499, 5.117], [0.973, 4.952, 11.047], [8.035, 10.821, 2.534], [7.441, 0.227, 8.552], [3.901, 5.945, 9.019], [8.561, 7.792, 5.424], [3.324, 0.864, 10.225], [10.717, 9.916, 2.668], [5.343, 7.627, 4.062], [6.358, 8.778, 7.414], [5.918, 10.651, 0.018], [1.15, 7.527, 1.462], [10.741, 6.687, 7.103], [1.034, 9.405, 5.354], [4.937, 5.966, 6.154], [2.512, 9.472, 10.599], [5.672, 2.436, 10.148], [1.104, 3.569, 1.949], [5.443, 1.202, 5.993], [10.2, 1.148, 7.74], [2.197, 6.29, 6.147], [1.149, 4.103, 8.054], [6.752, 10.384, 5.228], [4.811, 10.913, 8.292], [6.06, 1.18, 3.425], [9.036, 9.368, 8.491], [2.265, 10.767, 1.936], [3.305, 3.433, 10.737], [10.078, 1.9, 2.404], [7.688, 8.31, 0.139], [10.229, 3.136, 0.105], [2.49, 5.698, 3.001], [2.774, 1.492, 4.013], [7.244, 3.034, 7.51], [9.509, 4.38, 7.997], [2.738, 8.193, 3.451], [4.339, 3.063, 7.597], [2.318, 0.56, 6.899], [7.739, 2.635, 1.371], [9.701, 10.244, 5.45], [0.416, 6.901, 4.019], [6.832, 6.175, 1.963], [10.441, 9.719, 10.924], [4.792, 9.092, 1.956], [5.16, 8.149, 9.924], [7.025, 5.893, 7.853], [8.913, 7.764, 2.67]], "Si": [[4.223, 2.085, 10.812], [9.295, 2.138, 1.005], [6.627, 0.798, 4.914], [11.157, 4.245, 0.952], [4.306, 8.692, 3.472], [1.615, 7.086, 2.952]]}}, "run_times": ["melt and quench on the learned potential PET-MAD-S 1.6, 6 runs (103 atoms): 5,800 to 7,606 s each on 4 vCPUs (Intel Xeon).", "r²SCAN response to a field in our DFT code, 4 runs (103 atoms): 27 to 33 s each on one H100."]}